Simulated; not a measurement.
{"formula": "CsNaHgSe", "space_group": "P4/nmm", "property": "relaxed structure and formation energy", "method": {"name": "r²SCAN+rVV10", "program": "our DFT code"}, "notes": ["A learned potential took the relaxation's first steps, and DFT finished it. No distortion of lower symmetry was looked for, except any that an order of spins or orbitals brings, so the crystal may be unstable against one.", "The values with spin–orbit coupling rest on a further run, with no atom moved. All the others leave it out. In our tests on six compounds, our DFT code and VASP differed by 0.01 eV per atom on average in the coupling's effect on the formation energy. The states at the Fermi level that it has with the coupling are averaged over about 0.1 eV.", "The hull is built from a list of measured and predicted phases of these elements, in the same method. Most of those were relaxed by a learned potential and then loosely by DFT, which in a few left the potential's cell as it was.", "Our list of phases has no other structure of this formula, so none was compared.", "With spin–orbit coupling a gap in r²SCAN+rVV10 is usually too narrow, so it needn't be nearer the real one than the gap without."], "caution": "Some of these results are doubtful; see the notes after them.", "values": {"formation_energy_eV_per_atom": -0.905, "energy_above_hull_meV_per_atom": 99, "cohesive_energy_eV_per_atom": 2.24, "band_gap_eV": 0.11, "gap_is_direct": false, "least_direct_gap_eV": 0.54, "density_g_per_cm3": 5.37, "volume_Å3_per_atom": 33.63, "magnetic_order": "none", "formation_energy_with_spin_orbit_eV_per_atom": -0.888, "band_gap_with_spin_orbit_eV": 0.0, "states_at_fermi_level_with_spin_orbit_per_eV_per_atom": 0.08, "dimensions_of_bonding": 3, "is_polar": false, "nearest_neighbours_Å": {"Na–Se": 2.91, "Hg–Hg": 3.4, "Cs–Se": 3.62}, "neighbours": {"Cs": "4 Se at 3.62 Å, 4 Na at 3.75 Å and 4 Hg at 3.79 Å [1 more Se at 4.52 Å]", "Na": "4 Se at 2.91 Å [NaSe₄ tetrahedron]", "Hg": "4 Hg at 3.40 Å and 4 Cs at 3.79 Å", "Se": "4 Na at 2.91 Å and 4 Cs at 3.62 Å"}, "shortest_distances_of_other_pairs_Å": {"Na–Na": 3.4}, "lowest_mixture_of_other_formulas": [{"formula": "CsNaSe", "space_group": "P4/nmm", "share_of_atoms": 0.75, "formation_energy_eV_per_atom": -1.339, "structure_is_from": "the Materials Project"}, {"formula": "Hg", "share_of_atoms": 0.25}], "energy_above_that_mixture_meV_per_atom": 99}, "structure": {"origin_choice": 2, "cell": {"a": 4.812, "c": 11.62}, "sites": [["Cs", "2c", 0.25, 0.25, 0.2475], ["Na", "2a", 0.75, 0.25, 0], ["Hg", "2b", 0.75, 0.25, 0.5], ["Se", "2c", 0.25, 0.25, 0.8586]], "relaxed_in": "r²SCAN+rVV10", "before_relaxation": {"source": "a calculated one from the Alexandria database", "space_group": "P4/nmm", "origin_choice": 2, "cell": {"a": 4.839, "c": 12.967}, "sites": [["Cs", "2c", 0.25, 0.25, 0.2365], ["Na", "2a", 0.75, 0.25, 0], ["Hg", "2b", 0.75, 0.25, 0.5], ["Se", "2c", 0.25, 0.25, 0.8696]]}}, "notes_on_the_results": {"notes": ["With a gap as narrow as this crystal's, r²SCAN+rVV10 can put the wrong valley lowest, as it does in Ge.", "Through its 4 Se, Na shares edges with 4 Na, and corners with 4 Na (Na–Se–Na 111°). That count leaves out Cs and Hg.", "The formation energy is relative to bcc Cs, bcc Na, solid Hg and trigonal Se.", "No moments survive from a start with parallel spins.", "The band gap is indirect, from Z to M. The least direct gap lies at M.", "With spin–orbit coupling it has no gap, as the valence and conduction bands overlap by at least 0.07 eV.", "In r²SCAN+rVV10, a gap as narrow as this crystal's is often half the real one, or less."], "on_the_method": {"known_error": "On compounds with a large volume per atom in our tests, it missed measured formation enthalpies by 0.06 eV per atom and volumes by 1.7% on average. Its competing phases and elements may have used any of our builds. Put on one zero, their energies agreed within 0.13 meV per atom in nine of ten, but about one magnetic run in fifty ended in another state."}}, "run_times": {"relaxation_and_ground_state": ["The learned potential PET-MAD, first guess at the structure, which DFT may not use (8 atoms): 10 s on 4 vCPUs (AMD EPYC).", "Our DFT code, r²SCAN+rVV10 single point, 5 runs (8 atoms): from 9 s (75 k-points, light settings) to 16 s (144 k-points) on 4 vCPUs (Intel Xeon), summing to 65 s.", "Our DFT code, r²SCAN+rVV10 relaxation (8 atoms, 128 k-points, 9 steps): 12 s on 16 vCPUs (Intel Xeon).", "Our DFT code, r²SCAN+rVV10 single point with band energies (8 atoms, 100 k-points, bands at 69 k-points): 8 s on 16 vCPUs (Intel Xeon).", "Our DFT code, r²SCAN+rVV10 single point with band energies (8 atoms, 100 k-points, bands at 13 k-points): 15 s on 4 vCPUs (Intel Xeon).", "Our DFT code, r²SCAN+rVV10+SOC single point with band energies (8 atoms, 75 k-points, bands at 12 k-points): 10 s on 16 vCPUs (Intel Xeon).", "Our DFT code, r²SCAN+rVV10+SOC single point with density of states (8 atoms, 72 k-points, 576-point k-mesh for the density of states): 27 s on 16 vCPUs (Intel Xeon).", "Together these used 21 vCPU-minutes."]}}